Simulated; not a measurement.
{"formula": "Sr3CoSb2O9", "space_group": "C2/m", "property": "electronic permittivity and Born charges", "method": {"name": "HSE06 perturbation theory, with the ions held, on the structure from r²SCAN+U (U = 2.3 eV on Co), in its magnetic order and averaged over that order's domains", "program": "dft", "known_error": "In our tests of HSE06 on 15 magnetic insulators, beside four in which it gave no value or didn't finish, the electronic permittivity was typically 6% from the measured one, and no crystal's mean error was much over 10%, except in two compounds of Eu, whose values were 20 and 51% too high."}, "notes": ["The indices and the reflectance, at normal incidence, hold well below the gap and above the vibrations, and the polarisability is by Clausius and Mossotti's relation. A single permittivity is a mean over directions, and the single index and the reflectance follow from the mean electronic permittivity. The principal indices are listed lowest first, and the birefringence is their spread.", "Tensors have x along a and y in the plane of a and b, and a Born tensor is that of the atom at its site's listed position, with a row for each direction of the field. An element's sites are numbered in the structure's order.", "The values leave out spin–orbit coupling.", "The remaining notes are on the crystal's structure and ground state.", "In our tests on oxides, the gap in r²SCAN with a U missed measured ones by 0.5 eV on average, and was about as often too wide as too narrow.", "r²SCAN+U can choose the wrong magnetic order, or give one to a crystal that really has none.", "With a U, an order of the d orbitals can distort a crystal far more than it really does."], "caution": "Some of these results are doubtful; see the notes after them.", "structure": {"cell": {"a": 17.753, "b": 8.124, "c": 5.617, "beta": 108.32}, "sites": [["Sr", "4g", 0, 0.2325, 0], ["Sr", "8j", 0.1732, 0.2422, 0.6749], ["Co", "4i", 0.1668, 0, 0.1674], ["Sb", "2c", 0, 0, 0.5], ["Sb", "2d", 0, 0.5, 0.5], ["Sb", "4i", 0.3345, 0, 0.8332], ["O", "4h", 0, 0.2559, 0.5], ["O", "4i", 0.0668, 0, 0.8474], ["O", "4i", 0.0942, 0, 0.3942], ["O", "4i", 0.2415, 0, 0.9499], ["O", "4i", 0.2681, 0, 0.4824], ["O", "4i", 0.4022, 0, 0.2111], ["O", "4i", 0.4379, 0, 0.7392], ["O", "8j", 0.1606, 0.2611, 0.1577]], "relaxed_in": "r²SCAN+U (U = 2.3 eV on Co)", "starting_structure": "a calculated one from the Materials Project"}, "values": {"electronic_permittivity": 3.87, "refractive_index": 1.97, "principal_refractive_indices": [1.958, 1.963, 1.981], "birefringence": 0.022, "reflectance_below_the_gap": 0.106, "electronic_polarisability_Å3_per_formula_unit": 22.4, "electronic_permittivity_tensor": [[3.85, 0, 0.01], [0, 3.92, 0], [0.01, 0, 3.84]], "born_charges_e": [{"site": "Sr1", "mean": 2.53, "tensor": [[2.44, 0, -0.01], [0, 2.65, 0], [-0.05, 0, 2.49]]}, {"site": "Sr2", "mean": 2.56, "tensor": [[2.51, -0.03, 0.04], [-0.04, 2.69, -0.03], [0, -0.04, 2.47]]}, {"site": "Co", "mean": 2.51, "tensor": [[2.51, 0, -0.15], [0, 2.5, 0], [0.1, 0, 2.51]]}, {"site": "Sb1", "mean": 4.75, "tensor": [[4.32, 0, 0.05], [0, 5.53, 0], [-0.2, 0, 4.41]]}, {"site": "Sb2", "mean": 5.15, "tensor": [[5.05, 0, -0.6], [0, 5.24, 0], [0.42, 0, 5.16]]}, {"site": "Sb3", "mean": 4.73, "tensor": [[4.96, 0, 0.36], [0, 4.26, 0], [-0.32, 0, 4.97]]}, {"site": "O1", "mean": -2.37, "tensor": [[-1.61, 0, 0.06], [0, -3.83, 0], [-0.01, 0, -1.68]]}, {"site": "O2", "mean": -2.13, "tensor": [[-1.92, 0, -0.31], [0, -1.86, 0], [-0.27, 0, -2.63]]}, {"site": "O3", "mean": -2.12, "tensor": [[-2.62, 0, 0.3], [0, -1.8, 0], [0.36, 0, -1.94]]}, {"site": "O4", "mean": -2.2, "tensor": [[-2.73, 0, 0.36], [0, -1.88, 0], [0.46, 0, -1.97]]}, {"site": "O5", "mean": -2.16, "tensor": [[-1.91, 0, -0.4], [0, -1.86, 0], [-0.37, 0, -2.7]]}, {"site": "O6", "mean": -2.3, "tensor": [[-2.04, 0, -0.75], [0, -1.71, 0], [-0.72, 0, -3.14]]}, {"site": "O7", "mean": -2.3, "tensor": [[-3.15, 0, 0.79], [0, -1.72, 0], [0.69, 0, -2.05]]}, {"site": "O8", "mean": -2.12, "tensor": [[-1.82, -0.07, -0.03], [-0.02, -2.76, -0.01], [0.01, -0.04, -1.79]]}]}, "ground_state": {"method": "r²SCAN+U", "program": "dft", "energy_above_hull_meV_per_atom": 0, "magnetic_order": "antiferromagnetic"}, "notes_on_the_results": {"notes": ["The structure's stability wasn't tested in HSE06. In r²SCAN+U a vibration at Γ is imaginary, at 60i cm⁻¹.", "The remaining notes are on the crystal's structure and ground state.", "The crystal's relaxation began in space group Immm with 30 atoms in the primitive cell, and didn't keep that symmetry."]}, "run_times": {"this_property": ["HSE06 single point (60 atoms, 9 k-points, spin-polarised): 67 min on 16 vCPUs (Intel Xeon).", "HSE06 DFPT permittivity and Born charges with their ground state (60 atoms, 9 k-points, further k-points of its own for the field's response, spin-polarised): 61 min on 32 vCPUs (Intel Xeon).", "Together these used 50 vCPU-hours."]}}